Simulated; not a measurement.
{"reaction": "SiCl4(PH3) → SiCl4 + PH3", "what": "Loss of PH3 from tetrachloro(phosphine)silicon as a neutral molecule, in the gas", "ligands": {"PH3": "phosphine"}, "about": "Each species is calculated as one uncharged molecule in vacuum, in its lowest form found, whatever its form in a real solid, liquid or vapour. Molecules are chosen to fill series, and some have never been made.", "series": ["Loss of PH3 from MCl4(PH3) as a neutral molecule, in the gas", "Loss of L from SiCl4L as a neutral molecule, in the gas"], "method": {"program": "The DFT code, in Gaussian basis sets, with all electrons and scalar relativity (X2C).", "structures": "Shapes, conformers and spins were searched with the learned potential OrbMol-v2. The lowest few of each spin were then relaxed in PBE0-D3(BJ), which also gave the harmonic vibrations. That used x2c-TZVPPall on C and H, and the energies' basis on other atoms.", "energies": "Single points on those structures, each with a search for lower electronic states, in x2c-TZVPPall (quadruple zeta from K on) with added diffuse functions, and with no counterpoise correction. Open shells are unrestricted, and so is a singlet where that lowers it. Each species has the spin that is lowest in ωB97M-V, which is the main method. ωB97M(2) is a double hybrid.", "CCSD(T)": "On restricted Hartree–Fock orbitals, in x2c-TZVPPall, plus MP2's change on going to x2c-QZVPPall with added diffuse functions. Hf to Hg instead have cc-pwCVTZ-PP and cc-pwCVQZ-PP, with core potentials. The valence is correlated, with any shells just under it, and the rest is frozen. It isn't extrapolated to a complete basis.", "thermal_terms": "An ideal gas at 1 bar, of rigid rotors with PBE0-D3(BJ)'s unscaled harmonic vibrations. The entropy of modes under about 100 cm⁻¹ is damped by Grimme's formula. Only one conformer counts, so entropies and free energies of floppy molecules are rough. All the methods share these terms, and the spin–orbit shift.", "charges_and_bond_orders": "Intrinsic charges and spin populations come from the DFT code's own form of intrinsic atomic orbitals, and bond orders are Wiberg–Mayer indices in similar orbitals.", "spin_orbit_coupling": "Only degenerate radicals' first-order lowering is counted, from their PBE0 orbitals, or for a free atom from the DFT code's built-in PBE atom."}, "check_against_measurements": "This reaction counts as unchecked, as the check had too few cases like it. On 25 measured binding enthalpies of neutral ligands (mostly CO on transition metals, and amines and ethers on group 13), ωB97M-V is off by a mean of 13 kJ/mol (12%), and misses the marks that were set beforehand.", "check_of_the_search": "Of 139 random reactions that were searched again, with 2.5 times the effort and other random starts, 0 of 263 species and 2 of 32 saddles came out over 4 kJ/mol lower. The largest fall in a barrier was 41 kJ/mol (13%). The reaction enthalpies moved by a mean of 0.1 kJ/mol (0.04%). That leaves out 1 whose repeat hadn't ended.", "products_less_reactants": {"enthalpy_at_298_K_kJ_per_mol": {"ωB97M-V": 3.1, "PBE0-D3(BJ)": 4.0, "r²SCAN-D4": 1.9, "ωB97M(2)": 1.8, "CCSD(T)": 1.9}, "agreement": "The 5 values leave its sign open, as at least one is within 4 kJ/mol of zero. They span 2 kJ/mol.", "its_parts_kJ_per_mol": {"ωB97M-V electronic energy": 8.1, "spin–orbit shift": 0.0, "PBE0-D3(BJ) zero-point energy": -1.9, "heating to 298 K": -3.1}, "PBE0-D3(BJ)_entropy_at_298_K_J_per_mol_K": 81, "ωB97M-V_Gibbs_energy_at_1_bar_kJ_per_mol": {"298 K": -21, "500 K": -42, "700 K": -63}, "D3(BJ)_dispersion's_part_of_PBE0's_value_kJ_per_mol": 8.3}, "the_broken_bond_in_PBE0-D3(BJ)": {"ligand": "PH3", "binds": "not bonded to the centre", "distances_Å": {"Si–P": 4.159}, "bond_order": 0.0, "ligand's_intrinsic_charge_e": 0.0, "ligand's_Bader_charge_e": 0.01, "electronic_energy_to_part_the_unrelaxed_fragments_kJ_per_mol": 9, "their_relaxation_afterwards_kJ_per_mol": {"the rest": 0, "the ligand": 0}}, "ceilings_on_the_rate": {"method": "A rough ceiling, as no path was searched: the equilibrium constant, times the rate at which the two products would rejoin if every collision of hard spheres 5 Å across did so, and at most kT/h. A barrier to rejoining, a change of spin or the need to line up makes the real rate lower, perhaps by powers of ten. It's the forward rate alone, in the high-pressure limit, so a small molecule at a reactor's pressure can be far slower, and a surface far faster. The rates aren't checked against measurements, and an error of 10 kJ/mol changes one 8-fold at 300 °C. The methods share their entropies, whose error can be tenfold too, and isn't in the spread.", "200 °C": "In every method it's at the cap that kT/h sets, 10^13.0 per s, so the energies don't limit it.", "300 °C": "In every method it's at the cap that kT/h sets, 10^13.1 per s, so the energies don't limit it.", "400 °C": "In every method it's at the cap that kT/h sets, 10^13.1 per s, so the energies don't limit it."}, "species": [{"species": "SiCl4(PH3)", "name": "tetrachloro(phosphine)silicon", "formula": "H3Cl4PSi", "spin": "singlet", "starts_relaxed": {"by the learned potential": 32, "by DFT, until clearly higher": 5}, "in_PBE0-D3(BJ)": {"bonds_to_the_centre": [{"ligand": "Cl", "count": 4, "distances_Å": {"Si–Cl": 2.023}, "bond_order": 0.91, "relaxed_force_constant_N_per_m": 305, "ligand's_intrinsic_charge_e": -0.28}, {"ligand": "PH3", "count": 1, "binds": "not bonded to the centre", "distances_Å": {"Si–P": 4.159}, "bond_order": 0.0, "ligand's_intrinsic_charge_e": 0.0}], "angles_degrees": {"Cl–Si–Cl": [109, 110]}, "centre's_charge_e": {"intrinsic": 1.13, "Bader": 2.96}, "dipole_moment_D": 0.58, "highest_filled_level_eV": -7.86, "orbital_gap_eV": 7.01, "zero_point_energy_kJ_per_mol": 84.0, "entropy_at_298_K_J_per_mol_K": 461, "strongest_harmonic_infrared_bands_[cm⁻¹,km/mol]": [[616, 348], [623, 155], [1129, 22], [2407, 40], [2420, 91]], "atoms_Å": "Si 0.000 0.000 0.000; Cl 0.402 0.629 -1.880; Cl -1.208 1.335 0.911; Cl -0.904 -1.806 -0.081; Cl 1.737 -0.161 1.028; P -0.307 -1.433 3.892; H 0.410 -2.527 3.343; H -0.677 -2.153 5.058; H 0.848 -0.879 4.502"}}, {"species": "SiCl4", "name": "silicon tetrachloride", "formula": "Cl4Si", "spin": "singlet", "starts_relaxed": {"by the learned potential": 16, "by DFT, until clearly higher": 3}, "in_PBE0-D3(BJ)": {"bonds_to_the_centre": [{"ligand": "Cl", "count": 4, "distances_Å": {"Si–Cl": 2.022}, "bond_order": 0.91, "relaxed_force_constant_N_per_m": 307, "ligand's_intrinsic_charge_e": -0.28}], "angles_degrees": {"Cl–Si–Cl": [109, 110]}, "centre's_charge_e": {"intrinsic": 1.13, "Bader": 2.96}, "dipole_moment_D": 0.0, "highest_filled_level_eV": -9.56, "orbital_gap_eV": 8.68, "zero_point_energy_kJ_per_mol": 19.2, "entropy_at_298_K_J_per_mol_K": 332, "strongest_harmonic_infrared_bands_[cm⁻¹,km/mol]": [[216, 16], [619, 517]], "atoms_Å": "Si 0.000 0.000 0.000; Cl 1.470 -1.113 -0.829; Cl 0.622 1.916 0.169; Cl -0.445 -0.730 1.832; Cl -1.647 -0.074 -1.170"}}, {"species": "PH3", "name": "phosphine", "formula": "H3P", "smiles": "P", "spin": "singlet"}], "notes_on_the_results": {"remarks": ["In the lowest form found, PH3 is only loosely held, over 1.3 times the sum of the covalent radii from the centre."]}, "run_times": ["search over shapes, conformers and spins, with the learned potential OrbMol-v2, 3 runs (4 to 9 atoms): 8 to 49 s each on 4 vCPUs (AMD EPYC, Intel Xeon).", "PBE0-D3(BJ) relaxations and vibrations, in the DFT code, 3 runs (4 to 9 atoms): 8 to 404 s each on 4 vCPUs (AMD EPYC).", "single points in four functionals, with PBE0's charges and bond orders, in the DFT code, 3 runs (4 to 9 atoms): 8 to 79 s each on 4 vCPUs (AMD EPYC).", "CCSD(T) in a triple-zeta basis, and MP2 in a quadruple-zeta one, in the DFT code (9 atoms): 60 s on 16 vCPUs (AMD EPYC).", "CCSD(T) in a triple-zeta basis, and MP2 in a quadruple-zeta one, in the DFT code (5 atoms): 15 s on 8 vCPUs (AMD EPYC).", "CCSD(T) in a triple-zeta basis, and MP2 in a quadruple-zeta one, in the DFT code (4 atoms): 4 s on 4 vCPUs (AMD EPYC).", "PBE0-D3(BJ) single points of the two unrelaxed fragments, in the DFT code (5 atoms): 14 s on 4 vCPUs (AMD EPYC)."]}